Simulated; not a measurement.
{"formula": "ErTaO4", "space_group": "C2/c", "property": "large polarons", "method": {"name": "r²SCAN, by Fröhlich's model and Feynman's solution of it, from the band masses, the Born charges and the vibrations at Γ", "program": "our DFT code", "known_error": "In our tests on six simple semiconductors and halides, the electrons' coupling lay within 20% of the value that follows from measurements in five (listed by Devreese, arXiv:cond-mat/0004497) and was half of it in CuCl (whose measured phonon we took from memory), and holes, edges of d or f bands and compounds of Pb, Bi or Po weren't tested; none of those tests used our PAW files with 4f in the core."}, "notes": ["Spin–orbit coupling is left out. Where an edge is made of the levels of Ta, other than s levels, it can change that carrier's mass severalfold, and the other values change with the mass.", "With 4f held in the core, the band edges are those of the other electrons, and the real crystal may have a 4f level between them.", "Masses are in electron masses, at the polar phonons' energy from each band edge, and α is the Fröhlich coupling. The model leaves out short-range forces, which can trap a carrier whatever its α.", "Here k is in the reciprocal vectors of the cell that is given.", "The remaining notes are on the crystal's structure and ground state.", "Er is calculated as trivalent, with its 4f electrons held in the core, so their moment and levels are left out. Its PAW file is pslibrary's, regenerated with an added f projector that was set by agreement with VASP.", "The gap in r²SCAN is usually too narrow, but the 4f levels that are left out, above all Pr's and Tb's, can really lie inside a wide gap, and make the real one narrower still.", "The ground state's values with spin–orbit coupling are our DFT code's without it, plus the changes that VASP finds in r²SCAN, since our DFT code can't add it with our PAW files that hold 4f electrons in the core."], "structure": {"cell": {"a": 6.944, "b": 10.861, "c": 5.038, "beta": 130.93}, "sites": [["Er", "4e", 0, 0.1311, 0.25], ["Ta", "4e", 0, 0.603, 0.25], ["O", "8f", 0.1598, 0.289, 0.6605], ["O", "8f", 0.2452, 0.4687, 0.2148]], "relaxed_in": "r²SCAN", "starting_structure": "a calculated one from the Materials Project"}, "values": {"electron_frohlich_coupling": null, "electron_polaron_binding_meV": null, "electron_polaron_mass_m_e": null, "hole_frohlich_coupling": 4.02, "hole_polaron_binding_meV": 290, "hole_polaron_mass_m_e": 7.5, "mean_longitudinal_polar_phonon_meV": 68}, "ground_state": {"method": "r²SCAN", "program": "our DFT code", "energy_above_hull_meV_per_atom": 0, "magnetic_order_without_4f_moments": "none"}, "notes_on_the_results": {"notes": ["ε∞ is 4.32 and ε₀ is 18.6, and 1/ε∞ − 1/ε₀, as a mean over directions, is 0.175. The longitudinal polar modes that screen most lie between 34 and 102 meV. One mean stands for them only roughly.", "Electrons, at a point near k = (0.08, 0, 0.37): the conductivity mass is 1.6, and α uses ⟨√m⟩² = 1.6. Summed over the polar modes, α is 3.16, and with a mean phonon of 68 meV the length √(ħ/2mω) is 6.0 Å. The polaron is bound by 225 meV, and its mass is 3.4. With the band's anisotropy, the coupling adds to the polaron's mass, to first order, as α = 3.48 would in a round band. By direction and band, the masses run from about 0.90 to 2.9 or more, so one mass stands for them only roughly. So heavy a carrier, with so short a length, may really be a small polaron, which this model doesn't describe. None of these numbers for the electrons counts as a value, since in r²SCAN another valley at the zone-boundary point k = (0, 1, 0), or a flat stretch of the band, lies within 0.05 eV of their edge, and the model leaves that out.", "Holes, at Γ: the conductivity mass is 2.3, and α uses ⟨√m⟩² = 2.5. Summed over the polar modes, α is 4.02, and with a mean phonon of 68 meV the length √(ħ/2mω) is 4.7 Å. The polaron is bound by 290 meV, and its mass is 7.5. With the band's anisotropy, the coupling adds to the polaron's mass, to first order, as α = 4.97 would in a round band. By direction and band, the masses run from about 0.93 to 6.3 or more, so one mass stands for them only roughly. So heavy a carrier, with so short a length, may really be a small polaron, which this model doesn't describe. The band is no ellipsoid, and by a rough estimate its warping could change the polaron's mass by a tenth to a fifth.", "Each band within 0.12 eV of an edge is calculated out to 0.4 Å⁻¹ from it, and interpolated smoothly between the calculated directions. The conductivity mass is from the carriers' mean squared speed in those bands, by Boltzmann's weights. Their kT is set to two fifths of the phonons' energy, so that a parabolic band's current would be carried at that energy.", "For the coupling and the range of masses, a band is taken as a parabola in each direction, which understates α and the polaron's mass where it flattens further out. Where it doesn't reach the phonons' energy, the parabola is fitted where it comes nearest to that, and is rough. In the coupling, a split-off band counts by its Boltzmann factor at 300 K, or is left out if it's over 0.04 eV away and flat in some direction. A polaron's mass is the conductivity mass times the factor that Feynman's whole solution gives for the ellipsoid that best fits its band."]}, "run_times": {"this_property": ["Our DFT code, r²SCAN DFPT Γ-point phonons, permittivity and Born charges with their ground state (12 atoms, 75 k-points, 144-point k-mesh for the field's response in a reduced basis, 672-point k-mesh for the sum of the electric susceptibility): 5.0 min on 16 vCPUs (Intel Xeon).", "Our DFT code, r²SCAN single point with band energies (12 atoms, 75 k-points, bands at 197 k-points): 10 s on 16 vCPUs (Intel Xeon).", "Our DFT code, r²SCAN single point with band energies, 6 runs (12 atoms, 75 k-points): from 7 s (bands at 1 k-point) to 15 s (bands at 105 k-points) on 4 vCPUs (Intel Xeon), summing to 57 s.", "Together these used 86 vCPU-minutes."]}}